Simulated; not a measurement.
{"formula": "Al3O4F", "space_group": "Cc", "property": "band gap under pressure", "method": {"name": "r²SCAN, from cells of slightly less and more volume with the shape and atoms relaxed, at 0 K", "program": "dft", "known_error": "In our tests of r²SCAN on nine mostly stiff crystals without moments, the gap's dE/d ln V was on average 1.0 eV from the measured one and its dE/dP 7 meV per GPa, though a soft crystal's error per GPa can be many times that."}, "notes": ["The remaining notes are on the crystal's structure and ground state.", "The gap in r²SCAN is typically 20 to 30% too narrow, by our tests."], "structure": {"cell": {"a": 9.597, "b": 4.775, "c": 6.665, "beta": 110.49}, "sites": [["Al", "4a", 0, 0.006, 0], ["Al", "4a", 0.1029, 0.489, 0.2036], ["Al", "4a", 0.3559, 0.0183, 0.2694], ["O", "4a", 0.0619, 0.3396, 0.4364], ["O", "4a", 0.1775, 0.1646, 0.1465], ["O", "4a", 0.3996, 0.1667, 0.5461], ["O", "4a", 0.4828, 0.3096, 0.2388], ["F", "4a", 0.287, 0.3383, 0.8327]], "relaxed_in": "r²SCAN", "starting_structure": "a calculated one from the Alexandria database"}, "values": {"gap_slope_with_pressure_meV_per_GPa": 51.6, "gap_slope_with_log_volume_eV": -10.5, "least_direct_gap_slope_with_log_volume_eV": -10.5, "hydrostatic_bulk_modulus_GPa": 203}, "ground_state": {"method": "r²SCAN", "program": "dft", "energy_above_hull_meV_per_atom": 74, "band_gap_eV": 6.36, "magnetic_order": "none"}, "notes_on_the_results": {"notes": ["With 2% less and more volume (steps of 0.02 in ln V), and the shape and atoms relaxed, the pressure changes by +4.24 and −3.88 GPa, which is a bulk modulus of 203 GPa. Each 1% of volume changes a by 0.40%, b by 0.29% and c by 0.31%, and the angles too.", "The r²SCAN gap changes by +212 meV when squeezed and by −207 meV when stretched, so dE/d ln V is −10.46 eV and dE/dP is 51.6 meV per GPa.", "The gap stays direct, so the least direct gap has nearly the same slope."]}, "run_times": {"this_property": ["r²SCAN relaxation in a fixed cell, 7 runs (16 atoms, 288 k-points): from 6 s (1 step) to 49 s (4 steps) on 16 vCPUs, summing to 3.1 min.", "r²SCAN single point with band energies, 3 runs (16 atoms, 72 k-points): from 18 s to 31 s (both of those: bands at 61 k-points) on 4 vCPUs (Intel Xeon), summing to 77 s.", "Together these used 54 vCPU-minutes."]}}